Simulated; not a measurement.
{"formula": "Zr2Co3Ga", "space_group": "P6_3/mmc", "property": "magnetic moments under pressure", "method": {"name": "r²SCAN, from cells of slightly less and more volume with the shape and atoms relaxed, at 0 K", "program": "dft", "known_error": "In our tests of r²SCAN on three strongly magnetic metals, the net moment's fall with pressure was within 12% of the measured one in two of them, but three times too small in YFe₂, and in 29 crystals whose d ln m/d ln V was 1 or more, another meta-GGA found no magnetic order in half, and typically differed by a factor of two in the rest."}, "notes": ["The remaining notes are on the crystal's structure and ground state.", "r²SCAN puts the magnetic metals Cr, Fe and Co too low in energy beside many of their compounds, so one that has been made can seem unstable, most of all where that element is among its competing phases.", "r²SCAN can give a metal moments that are too large, or that the real one lacks, and can choose the wrong order."], "structure": {"cell": {"a": 4.969, "c": 8.243}, "sites": [["Zr", "4f", "1/3", "2/3", 0.0708], ["Co", "6h", 0.8263, 0.6526, 0.25], ["Ga", "2a", 0, 0, 0]], "relaxed_in": "r²SCAN", "starting_structure": "a calculated one from the Materials Project"}, "values": {"log_moment_slope_with_log_volume": 1.87, "hydrostatic_bulk_modulus_GPa": 141}, "ground_state": {"method": "r²SCAN", "program": "dft", "energy_above_hull_meV_per_atom": 44, "magnetic_order": "antiferromagnetic"}, "notes_on_the_results": {"notes": ["With 2% less and more volume (steps of 0.02 in ln V), and the shape and atoms relaxed, in the same magnetic order, the pressure changes by +2.93 and −2.71 GPa, which is a bulk modulus of 141 GPa. Each 1% of volume changes a by 0.26% and c by 0.48%.", "The integral of the spin density's size, which is 0.95 μB per atom, changes by −3.90% when squeezed and by +3.59% when stretched, so d ln m/d ln V is 1.87."]}, "run_times": {"this_property": ["r²SCAN relaxation in a fixed cell, 5 runs (12 atoms, 600 k-points, spin-polarised): from 22 s (1 step) to 50 s (4 steps) on 16 vCPUs (AMD EPYC), summing to 3.4 min."]}}